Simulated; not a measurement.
{"formula": "Cu3(PF6)F6", "space_group": "Im-3m", "property": "phonon spectrum", "method": {"name": "harmonic phonons by finite displacements in r²SCAN", "program": "Our DFT code for the forces and phonopy 4.13 for the interpolation, with our own scripts for the force constants and sums", "known_error": "In our tests of r²SCAN, 11 of 136 crystals with a measured structure had an imaginary mode, and in 7 crystals whose lowest mode was at 20i to 73i cm⁻¹, VASP's lay within 9 cm⁻¹ of it."}, "notes": ["The force constants are from frozen waves at 3 distinct wavevectors, on a superlattice that is at least 13 Å across.", "The electrons are smeared by 0.15 eV, which weakens any anomaly that comes from the Fermi surface.", "The zone's boundary is listed only where a wave doubles the cell.", "The k-points can move a metal's low modes far: in our tests a denser mesh raised one by half in one metal, and made a large imaginary one real in another.", "The spectrum is that of this magnetic state, and weak moments that the real metal lacks could hide an instability.", "The dispersion's lines are in the reciprocal axes of the conventional cell, and run from Γ up to the wave that doubles the primitive cell. A point with * is interpolated, which is least sure for the lowest branches, and can make a real mode imaginary.", "A negative frequency is an imaginary one.", "The remaining notes are on the crystal's structure and ground state.", "Without a U, r²SCAN can turn an insulating oxide or halide with moments into a metal.", "r²SCAN can give a metal moments that are too large, or that the real one lacks, and can choose the wrong order."], "caution": "Some of these results are doubtful; see the notes after them.", "values": {"has_imaginary_modes": true, "most_imaginary_frequency_cm-1": -82, "most_imaginary_at": "H", "highest_frequency_cm-1": 815, "optical_frequencies_at_gamma_cm-1": [-82, -82, -82, 97, 97, 97, 114, 114, 114, 171, 171, 171, 174, 174, 174, 215, 215, 215, 218, 218, 218, 286, 286, 286, 334, 334, 334, 410, 442, 442, 442, 487, 487, 543, 543, 549, 549, 549, 560, 560, 560, 764, 810, 810, 810], "frequencies_at_zone_boundary_cm-1": {"H": [-82, -82, -82, 68, 68, 68, 71, 71, 71, 98, 98, 98, 170, 170, 170, 200, 200, 200, 204, 204, 204, 213, 213, 213, 285, 285, 285, 339, 339, 339, 429, 429, 442, 442, 442, 534, 534, 543, 552, 552, 552, 560, 560, 560, 757, 815, 815, 815], "N": [-60, -55, -50, 66, 67, 68, 78, 83, 91, 95, 145, 150, 151, 151, 170, 179, 189, 191, 201, 213, 231, 240, 246, 248, 253, 267, 286, 287, 287, 336, 438, 441, 442, 442, 491, 529, 540, 545, 550, 551, 558, 560, 570, 570, 763, 773, 784, 812]}, "dispersion_cm-1": {"(ζ, 0, 0)": {"ζ = 0": [-82, -82, -82, 0, 0, 0, 97, 97, 97, 114, 114, 114, 171, 171, 171, 174, 174, 174, 215, 215, 215, 218, 218, 218, 286, 286, 286, 334, 334, 334, 410, 442, 442, 442, 487, 487, 543, 543, 549, 549, 549, 560, 560, 560, 764, 810, 810, 810], "ζ = 1/2*": [-82, -57, -57, 47, 47, 78, 78, 81, 96, 96, 98, 145, 152, 170, 170, 182, 182, 204, 204, 205, 214, 226, 226, 249, 259, 286, 286, 286, 337, 337, 422, 442, 442, 442, 477, 523, 544, 549, 549, 551, 551, 560, 560, 568, 761, 780, 812, 812], "ζ = 1": [-82, -82, -82, 68, 68, 68, 71, 71, 71, 98, 98, 98, 170, 170, 170, 200, 200, 200, 204, 204, 204, 213, 213, 213, 285, 285, 285, 339, 339, 339, 429, 429, 442, 442, 442, 534, 534, 543, 552, 552, 552, 560, 560, 560, 757, 815, 815, 815]}, "(ζ, ζ, 0)": {"ζ = 0": [-82, -82, -82, 0, 0, 0, 97, 97, 97, 114, 114, 114, 171, 171, 171, 174, 174, 174, 215, 215, 215, 218, 218, 218, 286, 286, 286, 334, 334, 334, 410, 442, 442, 442, 487, 487, 543, 543, 549, 549, 549, 560, 560, 560, 764, 810, 810, 810], "ζ = 1/4*": [-73, -71, -64, 35, 54, 78, 89, 89, 90, 106, 118, 125, 165, 168, 171, 176, 178, 181, 205, 214, 214, 220, 227, 238, 286, 286, 286, 302, 309, 335, 425, 442, 442, 442, 496, 508, 541, 542, 548, 550, 550, 560, 566, 567, 763, 793, 798, 811], "ζ = 1/2": [-60, -55, -50, 66, 67, 68, 78, 83, 91, 95, 145, 150, 151, 151, 170, 179, 189, 191, 201, 213, 231, 240, 246, 248, 253, 267, 286, 287, 287, 336, 438, 441, 442, 442, 491, 529, 540, 545, 550, 551, 558, 560, 570, 570, 763, 773, 784, 812]}, "(ζ, ζ, ζ)": {"ζ = 0": [-82, -82, -82, 0, 0, 0, 97, 97, 97, 114, 114, 114, 171, 171, 171, 174, 174, 174, 215, 215, 215, 218, 218, 218, 286, 286, 286, 334, 334, 334, 410, 442, 442, 442, 487, 487, 543, 543, 549, 549, 549, 560, 560, 560, 764, 810, 810, 810], "ζ = 1/2*": [-50, -50, -50, 70, 70, 70, 85, 95, 95, 142, 142, 142, 157, 157, 157, 179, 179, 182, 223, 223, 242, 242, 242, 260, 260, 260, 269, 287, 287, 287, 441, 441, 441, 490, 490, 490, 548, 548, 548, 566, 566, 566, 570, 570, 764, 778, 778, 778], "ζ = 1": [-82, -82, -82, 68, 68, 68, 71, 71, 71, 98, 98, 98, 170, 170, 170, 200, 200, 200, 204, 204, 204, 213, 213, 213, 285, 285, 285, 339, 339, 339, 429, 429, 442, 442, 442, 534, 534, 543, 552, 552, 552, 560, 560, 560, 757, 815, 815, 815]}}, "density_of_states": {"bin_width_cm-1": 50, "percent_of_modes": [1, 13, 5, 12, 12, 9, 4, 0, 8, 2, 8, 11, 0, 0, 0, 6, 3], "percent_imaginary": 6.2}, "mean_frequency_cm-1": null, "zero_point_energy_meV_per_atom": null, "vibrational_entropy_J_per_K_mol_atoms": null, "isochoric_heat_capacity_J_per_K_mol_atoms": null}, "structure": {"cell": {"a": 7.516}, "sites": [["Cu", "6b", 0, 0.5, 0.5], ["P", "2a", 0, 0, 0], ["F", "12d", 0.25, 0, 0.5], ["F", "12e", 0.214, 0, 0]], "relaxed_in": "r²SCAN", "starting_structure": "a calculated one from the Materials Project"}, "ground_state": {"method": "r²SCAN", "program": "our DFT code", "energy_above_hull_meV_per_atom": 56, "magnetic_order": "antiferromagnetic"}, "notes_on_the_results": {"notes": ["The imaginary modes weren't calculated again with more k-points, although too few can make one where the bands are steep.", "There are imaginary modes at 3 of the 3 wavevectors that were calculated. The lowest calculated mode is 82i cm⁻¹ at H. It has 100% of its kinetic energy on F. F moves furthest. So in r²SCAN the crystal would distort at 0 K, but that functional can invent such a mode in a magnetic metal. In our test it gave a stable ferromagnet (hcp Co) a mode of about 250i cm⁻¹ in two codes, where PBEsol has a real one at 266 cm⁻¹.", "The sums over the modes don't count as values, since they need every mode to be real. With every imaginary mode, which is 6.2% of all, taken as a real one of the same size, the sums over the zone give a mean frequency of 323 cm⁻¹, a zero-point energy of 60.1 meV per atom, and at 298 K an entropy of 23.8 and a heat capacity of 19.7 J/(K·mol of atoms). The lowest gap in the spectrum runs from 339 to 410 cm⁻¹.", "It's calculated as a metal, without LO–TO splitting, so if the real crystal has a gap, the top of each band of modes may be too low.", "The forces are those of its calculated antiferromagnetic order at 0 K.", "The remaining notes are on the crystal's structure and ground state.", "The ground state's Fermi level lies about 0.1 eV below a gap of about 1.2 eV, with 2 holes between them for every 32 atoms."]}, "run_times": {"this_property": ["Our DFT code, r²SCAN single point, 17 runs (spin-polarised): from 12 s (32 atoms, 108 k-points) to 2.0 min (64 atoms, 54 k-points) on 16 vCPUs (AMD EPYC), summing to 20 min.", "phonopy, phonon spectrum and thermal properties from given force constants (16 atoms): 2 s on 4 vCPUs (Intel Xeon).", "phonopy, phonon density of states from given force constants (16 atoms): 2 s on 4 vCPUs (Intel Xeon).", "phonopy, phonon dispersion from given force constants (16 atoms): 1 s on 4 vCPUs (Intel Xeon).", "Together these used 5.3 vCPU-hours."]}}